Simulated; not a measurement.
{"formula": "Ca2Ta2VO8", "space_group": "C2/c", "property": "Bader charges", "method": {"name": "r²SCAN+U (U = 1 eV on V), with Bader's analysis of the density", "program": "our DFT code", "known_error": "In our tests on over 100 crystals, our DFT code's and VASP's mean charges of an element differed by 0.01 e in the median, and by about 0.3 e at most, in perchlorates, where our DFT code's match a calculation with all the electrons."}, "notes": ["Sites are numbered by element in the order of the structure's list, and are given only where an element's atoms differ by 0.05 e or more.", "A Bader charge is not an oxidation state: in a salt it's usually smaller, and in an alloy it also counts how the atoms share the space.", "Our own script averages the atoms' charges, and gives any maximum of the density on a bond between two like atoms of a non-metal or metalloid to those atoms.", "The values leave out spin–orbit coupling.", "The remaining notes are on the crystal's structure and ground state.", "In our tests on oxides, the gap in r²SCAN with a U missed measured ones by 0.5 eV on average, and was about as often too wide as too narrow.", "r²SCAN+U can choose the wrong magnetic order, or give one to a crystal that really has none."], "caution": "The crystal's structure or ground state is in some doubt; see the notes after the results.", "values": {"mean_charges_e": {"Ca": 1.58, "Ta": 2.94, "V": 1.6, "O": -1.33}, "charges_of_unlike_sites_e": {"O1": -1.28, "O2": -1.33, "O3": -1.38, "O4": -1.33}, "mean_basin_volumes_Å3": {"Ca": 11.4, "Ta": 9.6, "V": 10.6, "O": 13.4}}, "structure": {"cell": {"a": 18.749, "b": 6.277, "c": 5.441, "beta": 90.88}, "sites": [["Ca", "8f", 0.2079, 0.1807, 0.2454], ["Ta", "8f", 0.1114, 0.3504, 0.7615], ["V", "4e", 0, 0.1267, 0.25], ["O", "8f", 0.0575, 0.1473, 0.5918], ["O", "8f", 0.0694, 0.3732, 0.0968], ["O", "8f", 0.1816, 0.4419, 0.5047], ["O", "8f", 0.1845, 0.1514, 0.8457]], "relaxed_in": "r²SCAN+U (U = 1 eV on V)", "starting_structure": "a calculated one from the Materials Project"}, "ground_state": {"method": "r²SCAN+U", "program": "our DFT code", "energy_above_hull_meV_per_atom": 95, "magnetic_order": "antiferromagnetic"}, "notes_on_the_results": {"notes": ["The remaining notes are on the crystal's structure and ground state.", "The lowest calculated mixture of competing phases rests on the fitted energy of V, with which that metal's compounds are usually off by 0.1 eV for each of its atoms, and seldom by over 0.3. Alloys and other metal-rich compounds of V are left out in r²SCAN+U, and one of them might lower the mixture."]}, "run_times": {"this_property": ["Our DFT code, r²SCAN+U single point with Bader charges (26 atoms, 120 k-points, spin-polarised): 71 s on 16 vCPUs (AMD EPYC)."]}}